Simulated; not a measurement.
{"formula": "(H3O)Al(H5O2)F5·2H2O", "space_group": "Pc", "property": "large polarons", "method": {"name": "r²SCAN+rVV10, by Fröhlich's model and Feynman's solution of it, from the band masses, the Born charges and the vibrations at Γ, with the response to a field in r²SCAN", "program": "dft", "known_error": "In our tests on six simple semiconductors and halides, the electrons' coupling lay within 20% of the value that follows from measurements in five (listed by Devreese, arXiv:cond-mat/0004497) and was half of it in CuCl (whose measured phonon we took from memory), and holes, edges of d or f bands and compounds of Pb, Bi or Po weren't tested."}, "notes": ["Masses are in electron masses, at the polar phonons' energy from each band edge, and α is the Fröhlich coupling. The model leaves out short-range forces, which can trap a carrier whatever its α.", "Here k is in the reciprocal vectors of the cell that is given.", "The remaining notes are on the crystal's structure and ground state.", "The gap in r²SCAN+rVV10 is typically 20 to 30% too narrow, by our tests."], "caution": "Some of these results are doubtful; see the notes after them.", "values": {"electron_frohlich_coupling": 3.9, "electron_polaron_binding_meV": 349, "electron_polaron_mass_m_e": 1.4, "hole_frohlich_coupling": 13.9, "hole_polaron_binding_meV": null, "hole_polaron_mass_m_e": null, "mean_longitudinal_polar_phonon_meV": 85}, "structure": {"cell": {"a": 7.798, "b": 3.635, "c": 13.51, "beta": 108.46}, "sites": [["Al", "2a", -0.0009, 0.017, 0.0008], ["O", "2a", 0.1544, 0.3878, 0.7855], ["O", "2a", 0.4704, 0.3087, 0.1751], ["O", "2a", 0.5001, 0.3542, 0.4966], ["O", "2a", 0.5375, 0.3173, 0.8339], ["O", "2a", 0.8506, 0.3864, 0.216], ["H", "2a", 0.1671, 0.2188, 0.7307], ["H", "2a", 0.1678, 0.2412, 0.8497], ["H", "2a", 0.3463, 0.2109, 0.1543], ["H", "2a", 0.3911, 0.2003, 0.4792], ["H", "2a", 0.4849, 0.4365, 0.1142], ["H", "2a", 0.5065, 0.4831, 0.7632], ["H", "2a", 0.5217, 0.4548, 0.8956], ["H", "2a", 0.606, 0.1915, 0.519], ["H", "2a", 0.6623, 0.2133, 0.8515], ["H", "2a", 0.8336, 0.2431, 0.1509], ["H", "2a", 0.8326, 0.2178, 0.2692], ["H", "2a", 1.003, 0.4964, 0.251], ["F", "2a", 0.1501, 0.0231, 0.1316], ["F", "2a", 0.1887, 0.0199, 0.952], ["F", "2a", 0.8067, 0.0243, 0.0477], ["F", "2a", 0.8437, 0.0244, 0.8693], ["F", "2a", 0.9975, 0.4809, 0.4997]], "relaxed_in": "r²SCAN+rVV10", "starting_structure": "a calculated one from the Materials Project"}, "ground_state": {"method": "r²SCAN+rVV10", "program": "dft", "energy_above_hull_meV_per_atom": 0, "magnetic_order": "none"}, "notes_on_the_results": {"notes": ["ε∞ is 2.02 and ε₀ is 8.39, and 1/ε∞ − 1/ε₀, as a mean over directions, is 0.375. The longitudinal polar modes that screen most lie between 25 and 244 meV. One mean stands for them only roughly.", "Electrons, at Γ: the conductivity mass is 0.55, and α uses ⟨√m⟩² = 0.54. Summed over the polar modes, α is 3.90, and with a mean phonon of 85 meV the length √(ħ/2mω) is 9.1 Å. The polaron is bound by 349 meV, and its mass is 1.4.", "Holes, at the zone-boundary point k = (0.5, 0.5, 0): the conductivity mass is 6.3, and α uses ⟨√m⟩² = 6.5. Summed over the polar modes, α is 13.85, and with a mean phonon of 82 meV the length √(ħ/2mω) is 2.7 Å. The polaron is bound by 1910 meV, and its mass is 5800. With the band's anisotropy, the coupling adds to the polaron's mass, to first order, as α = 19.28 would in a round band. By direction and band, the masses run from about 1.8 to 28 or more, so one mass stands for them only roughly. The polaron's binding and mass count as no value, since so strongly coupled a carrier may well trap itself and hop, which a large polaron's model doesn't describe. Many carriers would lie further from the edge than the band was followed, so the conductivity mass and the polaron's mass are rough.", "Each band within 0.12 eV of an edge is calculated out to 0.4 Å⁻¹ from it, and interpolated smoothly between the calculated directions. The conductivity mass is from the carriers' mean squared speed in those bands, by Boltzmann's weights. Their kT is set to two fifths of the phonons' energy, so that a parabolic band's current would be carried at that energy.", "For the coupling and the range of masses, a band is taken as a parabola in each direction, which understates α and the polaron's mass where it flattens further out. Where it doesn't reach the phonons' energy, the parabola is fitted where it comes nearest to that, and is rough. In the coupling, a split-off band counts by its Boltzmann factor at 300 K, or is left out if it's over 0.04 eV away and flat in some direction. A polaron's mass is the conductivity mass times the factor that Feynman's whole solution gives for the ellipsoid that best fits its band.", "The lowest vibration at Γ, at 44 cm⁻¹, is too near zero to tell whether the crystal would distort."]}, "run_times": {"this_property": ["r²SCAN+rVV10 finite-difference Γ-point phonons with their ground state (46 atoms, 24 k-points): 13 min on 16 vCPUs (Intel Xeon).", "r²SCAN DFPT permittivity and Born charges with their ground state (46 atoms, 24 k-points, further k-points of its own for the field's response): 28 s on 16 vCPUs (Intel Xeon).", "r²SCAN+rVV10 single point with band energies, 5 runs (46 atoms, 24 k-points): from 5 s (bands at 1 k-point) to 54 s (bands at 105 k-points) on 16 vCPUs, summing to 1.8 min.", "Together these used 4.2 vCPU-hours."]}}